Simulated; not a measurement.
{"material": "amorphous SiO₂/largely crystalline HfO₂ with an oxide layer of Pm, at 3.6×10¹⁴ cations/cm²", "family": "thinner and thicker dipole layers between amorphous silica and largely crystalline hafnia", "design": {"dopant": "Pm", "codopant": null, "share": 50, "cations": 4}, "added_cations_1e14_per_cm2": {"Pm": 3.63}, "method": "Learned potentials made this structure. NEP89 quenched the two films, and PET-MAD relaxed them, and then, with every mass set to 25 u, melted the middle of the stack at 5000 K, held it at 3200 K for 4.5 ps, cooled it to 1400 K in 9 ps and then to 100 K, and relaxed it. r²SCAN in our DFT code at 500 eV (PAW, Γ point, dipole correction) then relaxed it for up to 12 steps, towards 0.12 eV/Å. Atoms tagged 0 stayed where the potentials put them, and those tagged 2 moved as one body. The undoped stacks' and crystalline oxides' values were calculated beforehand in our DFT code, with the same PAW files. A threshold shift is the vacuum step of a blank, which is the same stack with a layer of HfO₂, less this stack's. The learned potential is poor for open 4f shells, so it melted La in place of Pm, and only the DFT relaxation tells the two apart. There Pm is trivalent, with its 4f electrons held in the core, so their levels are left out of the gap. The blank's layer has as many cations as this one. What HSE06 adds to the blank is taken from a blank with eight. No cell was tested for whether bonds still join the silica to the hafnia.", "check_against_measurements": "At this dose the method failed its check. With La, Al and Y, mean shifts from the blank were 0.165 V off, where predicting no shift gives 0.166, though the three came out in the measured order. From the stack with no layer, which wasn't the check's zero, they were 0.05 V off. The measured values were interpolated or scaled from other doses, and the other elements and quantities are unchecked at this one. No measured shift was compared for Pm.", "limits": "There is no silicon channel, gate metal or fixed charge, and the layer was put at the interface by hand. The potentials have no explicit long-range electrostatics. PET-MAD's energies favour large dipoles more than r²SCAN's do, so it probably exaggerates differences between layers. The slab's free faces can set its gap. The melt's height is fixed by an assumed volume for each oxide, which the added thickness mostly repeats.", "note": "This is one small glass. Its step scatters from glass to glass by 0.6 to 1.2 V, depending on the layer, so only the mean of many is a prediction. A state's shares are as our DFT code divides it among the atoms, and another division would give other shares.", "caution": "Some of these results are doubtful; see the notes after them.", "zero_of_the_shifts": "The blank only adds HfO₂ to HfO₂, which should shift nothing, yet its vacuum step lies 0.21 ± 0.05 V from that of the stack with no layer, for an unknown cause. So the zero of these shifts is unsure by about that much, and those from the blank were mostly more negative than the measured ones.", "threshold_shift_of_all_cells_V": {"mean": -0.421, "standard_error": 0.082, "cells": 128, "mean_from_the_stack_with_no_layer": -0.207}, "r2SCAN": {"vacuum_step_hafnia_less_silica_eV": -1.694, "slab_gap_eV": 3.676, "highest_filled_state_shares": {"O": 0.95, "Si": 0.0, "Hf": 0.04, "Pm": 0.01}, "lowest_empty_state_shares": {"O": 0.43, "Si": 0.0, "Hf": 0.56, "Pm": 0.0}, "threshold_shift_V": -0.297, "largest_force_left_eV_per_angstrom": 0.232, "dopants": {"Pm": {"effective_coordination_number": 5.81, "oxygen_bond_angstrom": 2.412, "share_of_its_oxygens_on_Si": 0.33, "share_of_its_oxygens_on_Hf": 0.81}}, "Si_O_Si_bridges": 44, "oxygens_on_one_Si": 8, "O_O_bonds": 0}, "structure_from_the_learned_potentials": {"cell_angstrom": [10.5, 10.5, 28.0], "elements": "O O O Si O O O Si Si Si O O O O Si O O O O O O O O O O Si Si O O O Si Si O Si O O Si O O O Si Si Si O Si O O Si O O O O O O O O Si O Si O O Si Si O Si O Si Si O Si O O O Hf O O Hf O O Hf O O O Hf O O Hf Hf Hf O O Hf Hf O O O Hf Hf O O O O O O O Hf O Hf Hf Hf O O O O O O O Hf O O Hf O O Hf O Hf O O O Hf Hf O Hf O O O O O O O O Hf Hf O Pm Pm Pm O O O O Pm O O", "tags": "1001110110101101100000101001101011100010000010100111001000101100001101112212211111121222211122112122221221111212122211112211211111112121122221211111111111", "positions_angstrom": [[7.529, 2.15, 12.015], [8.244, 7.063, 5.178], [1.873, 1.411, 6.997], [3.559, 6.898, 11.329], [1.855, 4.273, 14.674], [2.514, 6.378, 10.17], [1.326, 9.439, 7.266], [6.718, 6.22, 10.83], [10.167, 2.768, 9.588], [7.905, 9.722, 8.474], [5.499, 3.006, 13.068], [9.821, 8.393, 6.456], [7.54, 7.55, 11.348], [0.61, 5.982, 13.113], [4.308, 3.884, 6.387], [1.375, 9.895, 12.453], [5.88, 3.117, 10.152], [9.495, 9.501, 8.803], [7.973, 9.884, 5.263], [5.726, 4.216, 5.663], [7.394, 2.097, 5.53], [3.8, 10.243, 7.492], [8.751, 3.772, 14.542], [7.485, 3.846, 7.58], [7.321, 5.85, 9.346], [7.238, 3.66, 5.967], [0.405, 1.994, 6.747], [1.215, 2.863, 9.976], [6.92, 4.873, 11.753], [1.698, 5.361, 7.733], [1.705, 0.008, 13.965], [2.68, 9.256, 8.114], [3.523, 3.695, 10.595], [2.518, 9.957, 11.246], [9.553, 1.649, 10.554], [7.784, 0.582, 7.593], [1.443, 4.853, 6.203], [3.001, 4.612, 5.692], [5.109, 6.597, 10.863], [8.394, 4.509, 5.188], [8.338, 4.94, 8.438], [3.43, 1.327, 7.387], [1.965, 6.646, 8.672], [0.536, 7.417, 8.73], [7.282, 9.191, 11.441], [4.382, 4.26, 7.99], [9.34, 4.168, 9.491], [0.031, 8.687, 7.859], [7.431, 8.528, 7.435], [2.27, 9.756, 9.646], [3.382, 8.545, 11.559], [6.226, 9.433, 12.628], [0.649, 3.451, 6.11], [0.347, 5.81, 5.4], [7.061, 9.689, 9.865], [4.195, 2.248, 6.3], [9.213, 5.822, 5.715], [9.158, 5.789, 7.342], [6.349, 3.312, 11.74], [9.852, 1.128, 5.866], [3.18, 5.962, 12.641], [2.335, 2.722, 11.125], [8.248, 0.815, 6.039], [3.086, 7.684, 8.054], [8.273, 8.459, 6.02], [10.147, 2.132, 8.142], [1.907, 5.044, 13.196], [4.469, 3.297, 9.345], [3.798, 1.894, 8.859], [8.88, 1.22, 11.931], [1.725, 7.4, 15.949], [2.799, 1.134, 11.382], [9.24, 1.074, 20.546], [5.317, 9.911, 21.247], [5.101, 6.213, 18.854], [4.043, 2.768, 22.444], [5.516, 6.231, 20.934], [5.699, 1.018, 16.395], [5.496, 9.629, 19.106], [2.475, 4.178, 18.743], [9.708, 1.621, 13.255], [5.875, 2.706, 18.708], [8.594, 10.106, 11.921], [2.936, 7.794, 22.191], [7.856, 9.536, 17.937], [1.148, 4.444, 20.751], [5.41, 2.698, 20.904], [7.87, 1.031, 22.082], [0.479, 6.44, 20.734], [4.492, 8.395, 16.493], [8.152, 10.298, 15.264], [6.546, 0.793, 18.187], [2.696, 4.447, 22.054], [3.497, 9.749, 22.639], [9.091, 3.737, 20.134], [7.272, 7.016, 19.911], [0.078, 2.642, 21.011], [9.45, 10.352, 16.789], [6.116, 8.18, 21.736], [6.965, 6.019, 22.431], [3.902, 4.351, 20.408], [6.431, 4.417, 20.527], [9.823, 6.132, 18.793], [8.83, 9.552, 22.044], [1.242, 8.389, 21.281], [8.377, 7.528, 18.267], [8.416, 1.474, 17.82], [2.615, 9.144, 16.202], [5.935, 4.585, 17.816], [8.091, 7.653, 21.606], [0.877, 4.31, 17.433], [9.239, 2.701, 22.564], [3.894, 4.481, 17.326], [1.565, 2.777, 22.616], [1.667, 6.202, 22.495], [1.22, 0.785, 21.076], [7.061, 6.553, 17.097], [4.416, 8.086, 18.484], [10.222, 2.051, 16.239], [8.081, 4.254, 17.447], [10.328, 9.881, 20.482], [3.97, 7.821, 20.532], [0.262, 10.347, 18.577], [2.176, 0.73, 18.696], [6.254, 0.088, 22.822], [7.899, 5.358, 15.547], [2.739, 9.191, 18.368], [0.867, 2.434, 19.098], [3.167, 9.896, 14.411], [0.657, 6.345, 17.293], [0.174, 2.908, 14.516], [1.937, 6.248, 18.995], [8.002, 4.345, 21.929], [2.334, 0.628, 16.746], [6.533, 0.97, 20.517], [9.533, 8.078, 20.108], [9.816, 5.872, 15.844], [6.764, 2.784, 22.412], [9.395, 6.077, 21.942], [3.92, 0.972, 20.568], [4.121, 6.059, 22.453], [9.596, 3.179, 18.02], [2.796, 1.167, 22.215], [3.25, 2.331, 18.304], [7.133, 2.114, 14.62], [3.581, 2.528, 15.922], [6.354, 8.852, 14.851], [6.14, 4.127, 15.825], [1.762, 1.6, 14.214], [1.705, 3.603, 12.35], [7.781, 7.07, 14.463], [10.148, 7.629, 14.283], [9.857, 8.266, 16.97], [0.663, 9.795, 15.047]]}, "structure_after_r2SCAN": {"cell_angstrom": [10.5, 10.5, 28.0], "elements": "O O O Si O O O Si Si Si O O O O Si O O O O O O O O O O Si Si O O O Si Si O Si O O Si O O O Si Si Si O Si O O Si O O O O O O O O Si O Si O O Si Si O Si O Si Si O Si O O O Hf O O Hf O O Hf O O O Hf O O Hf Hf Hf O O Hf Hf O O O Hf Hf O O O O O O O Hf O Hf Hf Hf O O O O O O O Hf O O Hf O O Hf O Hf O O O Hf Hf O Hf O O O O O O O O Hf Hf O Pm Pm Pm O O O O Pm O O", "tags": "1001110110101101100000101001101011100010000010100111001000101100001101112212211111121222211122112122221221111212122211112211211111112121122221211111111111", "positions_angstrom": [[7.279, 2.236, 12.196], [8.244, 7.063, 5.178], [1.873, 1.411, 6.997], [3.628, 7.063, 11.214], [2.017, 4.598, 14.437], [2.529, 6.438, 10.166], [1.326, 9.439, 7.266], [6.708, 6.286, 10.772], [9.948, 2.695, 9.596], [7.905, 9.722, 8.474], [5.255, 3.205, 13.191], [9.821, 8.393, 6.456], [7.582, 7.599, 11.206], [0.79, 6.402, 12.836], [4.308, 3.884, 6.387], [1.232, 10.064, 12.191], [5.678, 3.199, 10.291], [9.495, 9.501, 8.803], [7.973, 9.884, 5.263], [5.726, 4.216, 5.663], [7.394, 2.097, 5.53], [3.8, 10.243, 7.492], [8.891, 4.18, 14.197], [7.485, 3.846, 7.58], [7.306, 5.819, 9.33], [7.238, 3.66, 5.967], [0.405, 1.994, 6.747], [0.873, 2.485, 10.295], [6.771, 4.981, 11.793], [1.698, 5.361, 7.733], [1.672, 0.408, 13.573], [2.68, 9.256, 8.114], [3.235, 3.763, 10.414], [2.535, 10.084, 11.15], [8.905, 1.705, 10.316], [7.784, 0.582, 7.593], [1.443, 4.853, 6.203], [3.001, 4.612, 5.692], [5.14, 6.766, 10.683], [8.394, 4.509, 5.188], [8.338, 4.94, 8.438], [3.43, 1.327, 7.387], [1.965, 6.646, 8.672], [0.536, 7.417, 8.73], [7.235, 9.208, 11.383], [4.382, 4.26, 7.99], [9.363, 4.206, 9.478], [0.031, 8.687, 7.859], [7.431, 8.528, 7.435], [2.253, 9.853, 9.579], [3.382, 8.679, 11.463], [6.109, 9.381, 12.493], [0.649, 3.451, 6.11], [0.347, 5.81, 5.4], [7.025, 9.735, 9.829], [4.195, 2.248, 6.3], [9.213, 5.822, 5.715], [9.158, 5.789, 7.342], [6.136, 3.441, 11.854], [9.852, 1.128, 5.866], [3.391, 6.132, 12.547], [2.19, 2.771, 11.157], [8.248, 0.815, 6.039], [3.086, 7.684, 8.054], [8.273, 8.459, 6.02], [10.147, 2.132, 8.142], [1.999, 5.382, 12.988], [4.358, 3.324, 9.347], [3.798, 1.894, 8.859], [8.649, 1.337, 11.859], [1.864, 7.91, 15.426], [2.889, 1.234, 11.349], [9.401, 1.572, 20.032], [5.478, 10.408, 20.733], [5.286, 6.697, 18.333], [4.204, 3.266, 21.93], [5.677, 6.729, 20.42], [5.76, 1.534, 16.038], [5.654, 10.073, 18.599], [2.662, 4.693, 18.191], [9.72, 1.919, 12.916], [6.008, 3.188, 18.248], [8.474, 10.203, 11.948], [3.097, 8.292, 21.677], [8.114, 10.095, 17.626], [1.309, 4.942, 20.237], [5.571, 3.196, 20.39], [8.031, 1.529, 21.568], [0.639, 6.938, 20.22], [4.668, 8.868, 15.998], [8.187, 10.8, 14.941], [6.71, 1.261, 17.759], [2.857, 4.945, 21.54], [3.658, 10.246, 22.125], [9.242, 4.237, 19.62], [7.438, 7.488, 19.404], [0.238, 3.14, 20.497], [9.658, 10.872, 16.314], [6.276, 8.677, 21.222], [7.126, 6.516, 21.918], [4.063, 4.849, 19.895], [6.591, 4.914, 20.013], [10.011, 6.658, 18.329], [8.991, 10.05, 21.531], [1.402, 8.887, 20.767], [8.534, 8.063, 17.783], [8.459, 2.101, 17.179], [2.825, 9.614, 15.707], [6.078, 5.029, 17.377], [8.252, 8.151, 21.092], [0.994, 4.838, 17.006], [9.4, 3.199, 22.05], [4.069, 4.961, 16.775], [1.726, 3.275, 22.102], [1.827, 6.7, 21.981], [1.381, 1.283, 20.562], [7.232, 7.316, 16.431], [4.539, 8.548, 17.996], [10.429, 2.459, 15.811], [8.221, 4.938, 17.081], [10.488, 10.379, 19.969], [4.13, 8.319, 20.019], [0.414, 10.843, 18.056], [2.322, 1.248, 18.117], [6.414, 0.586, 22.308], [8.102, 5.856, 15.081], [2.894, 9.704, 17.855], [0.957, 2.907, 18.579], [3.15, 10.287, 13.878], [0.815, 6.88, 16.815], [0.25, 3.315, 14.064], [2.168, 6.79, 18.453], [8.163, 4.842, 21.416], [2.576, 1.124, 16.182], [6.694, 1.468, 20.004], [9.695, 8.58, 19.622], [10.008, 6.329, 15.385], [6.924, 3.281, 21.898], [9.556, 6.575, 21.428], [4.08, 1.47, 20.054], [4.282, 6.557, 21.939], [9.738, 3.748, 17.555], [2.956, 1.665, 21.701], [3.37, 2.857, 17.778], [7.307, 2.52, 14.59], [3.796, 3.034, 15.332], [6.638, 9.116, 14.658], [6.368, 4.604, 15.418], [1.808, 1.994, 13.689], [1.574, 3.965, 12.159], [8.104, 7.52, 13.935], [10.349, 8.102, 13.892], [9.993, 8.726, 16.464], [0.661, 10.306, 14.729]]}, "notes_on_the_results": {"known_limit": "Where our DFT code holds a lanthanide's 4f shell in the core, it uses pslibrary's PAW files with an added f projector. That projector was set by agreement with VASP, so a repeat in VASP isn't wholly independent. "}, "run_times": ["melt and quench of 2 cells with the learned potential PET-MAD, 64 runs (154 atoms): 2,827 to 5,290 s each on 4 vCPUs (AMD EPYC).", "r²SCAN relaxation in our DFT code, 128 runs (154 atoms): 116 to 854 s each on 16 vCPUs (AMD EPYC, Intel Xeon).", "HSE06 single point in our DFT code, 4 runs (154 atoms): 492 to 603 s each on 16 vCPUs (AMD EPYC)."]}